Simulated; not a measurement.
{"formula": "YScMgAg", "space_group": "P4mm", "property": "plasma frequency and Fermi velocity", "method": {"name": "r²SCAN", "program": "The DFT code and BoltzTraP2 26.3.1", "known_error": "In our tests on 28 metals, its plasma frequencies missed the measured ones by 13% in the median and were mostly too high, most of all in the magnets Fe and FeSn, at 1.7 and 2.6 times the measured."}, "notes": ["BoltzTraP2 interpolated the bands from 216 irreducible k-points. The sums over the Fermi surface are at 300 K, without spin–orbit coupling. The plasma frequency is Drude's, unscreened. All electrons are taken to have one mean free path λ, which isn't calculated. Correlations that make electrons heavier are left out."], "structure": {"cell": {"a": 3.607, "c": 7.242}, "sites": [["Y", "1a", 0, 0, 0], ["Sc", "1a", 0, 0, 0.4673], ["Mg", "1b", 0.5, 0.5, 0.7116], ["Ag", "1b", 0.5, 0.5, 0.2601]], "relaxed_in": "r²SCAN", "starting_structure": "a calculated one from the Alexandria database"}, "values": {"plasma_frequency_eV": 3.68, "rms_fermi_velocity_1e5_m_per_s": 3.73, "resistivity_times_mean_free_path_1e-16_ohm_m2": 14.3, "lowest_plasma_frequency_eV": 2.78, "highest_plasma_frequency_eV": 4.05, "resistivity_times_mean_free_path_along_best_axis_1e-16_ohm_m2": 11.9, "resistivity_times_mean_free_path_along_worst_axis_1e-16_ohm_m2": 23.9}, "ground_state": {"method": "r²SCAN", "program": "dft", "energy_above_hull_meV_per_atom": 45, "magnetic_order": "none"}, "notes_on_the_results": {"notes": ["The plasma frequency is 4.05 eV in the ab plane and 2.78 along c, with a root mean square of 3.68. On their own k-mesh, these sums have 0.88 states per eV and atom at the Fermi level.", "The resistivity times λ is 11.9 × 10⁻¹⁶ Ω m² in the ab plane and 23.9 along c, with a harmonic mean of 14.3."]}, "run_times": {"this_property": ["r²SCAN single point with band energies, 3 runs (4 atoms, 486 k-points): from 12 s (bands at 90 k-points) to 22 s (bands at 320 k-points) on 4 vCPUs (AMD EPYC), summing to 51 s.", "BoltzTraP2, band interpolation and Boltzmann transport, 2 runs (4 atoms, 5 bands): 4 s (90 irreducible k-points) and 4 s (216 irreducible k-points) on 4 vCPUs (AMD EPYC).", "Together these used 3.9 vCPU-minutes."]}}